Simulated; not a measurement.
{"formula": "C22H36N6NiO2S4", "space_group": "P-1", "property": "refractive index and optical absorption", "method": {"name": "r²SCAN+rVV10 by independent particles, moved to HSE06's gap, without excitons, local fields, phonons or spin–orbit coupling", "program": "dft", "known_error": "In our tests on three crystals of molecules or rare-gas atoms the refractive index was 6 to 9% too high, partly because their relaxed cells are denser than the measured ones."}, "notes": ["The onsets rest on HSE06's gap, which is too narrow in such crystals, and leave out excitons, which lower a real edge and so take back much of that error, or reverse it. In our two tests, that gap lay 0.3 and 0.4 eV above the measured edge of absorption.", "Coordinates of k are in the reciprocal axes of the conventional cell."], "caution": "Some of these results are doubtful; see the notes after them.", "structure": {"cell": {"a": 8.043, "b": 9.01, "c": 10.463, "alpha": 75.1, "beta": 64.55, "gamma": 88.66}, "sites": [["N", "2i", 0.3163, 0.6226, 0.5462], ["N", "2i", 0.4251, 0.082, 0.244], ["N", "2i", 0.4638, 0.7743, 0.0458], ["H", "2i", -0.0191, 0.229, 0.52], ["H", "2i", 0.0298, 0.2243, 0.2682], ["H", "2i", 0.0981, 0.4709, 0.5821], ["H", "2i", 0.052, 0.0427, 0.3669], ["H", "2i", 0.1019, 0.2763, 0.0454], ["H", "2i", 0.1077, 0.4919, 0.7432], ["H", "2i", 0.1581, 0.5639, 0.9648], ["H", "2i", 0.1817, 0.3515, 0.3859], ["H", "2i", 0.2147, 0.4976, 0.1142], ["H", "2i", 0.2017, 0.1666, 0.4856], ["H", "2i", 0.2634, 0.38, 0.6372], ["H", "2i", 0.2928, 0.3311, 0.8741], ["H", "2i", 0.2764, 0.7314, 0.7107], ["H", "2i", 0.4768, 0.8034, 0.5434], ["H", "2i", 0.3921, 0.5538, 0.9323], ["H", "2i", 0.4158, 0.7119, 0.1576], ["H", "2i", 0.4629, 0.7837, 0.3511], ["H", "2i", 0.4715, 0.6224, 0.6642], ["Ni", "1a", 0, 0, 0], ["C", "2i", 0.1159, 0.1619, 0.3166], ["C", "2i", 0.1203, 0.2318, 0.4337], ["C", "2i", 0.1897, 0.4833, 0.6316], ["C", "2i", 0.244, 0.3309, 0.9891], ["C", "2i", 0.2521, 0.4961, 1.001], ["C", "2i", 0.306, 0.1602, 0.1986], ["C", "2i", 0.3405, 0.8506, 0.0058], ["C", "2i", 0.3893, 0.6989, 0.6207], ["C", "2i", 0.3599, 0.2345, 0.0511], ["C", "2i", 0.3714, 0.6753, 0.402], ["C", "2i", 0.4037, 0.924, 0.853], ["O", "2i", 0.3264, 0.6102, 0.3284], ["S", "2i", 0.1195, 0.8558, 0.1306], ["S", "2i", 0.2459, 0.0187, 0.7977]], "relaxed_in": "r²SCAN+rVV10", "starting_structure": "a measured one from the Crystallography Open Database"}, "values": {"refractive_index_at_long_wavelengths": 1.88, "electronic_permittivity": 3.6, "refractive_index_at_589_nm": 2.24, "refractive_index_at_589_nm_by_polarisation": {"at 23° from b": 1.64, "at 29° from c": 1.91, "at 26° from a": 3.18}, "birefringence_at_long_wavelengths": 0.576, "birefringence_at_589_nm": 1.543, "abbe_number": null, "onset_of_direct_absorption_at_1_per_μm_eV": 2.27, "onset_above_band_gap_eV": 0.05, "onset_of_direct_absorption_at_10_per_μm_eV": 2.27, "direct_absorption_at_589_nm_per_μm": 0, "efficiency_of_an_ideal_solar_cell_0.5_μm_thick_by_direct_absorption_percent": 12.0}, "ground_state": {"method": "r²SCAN+rVV10", "program": "dft", "energy_above_hull_meV_per_atom": 136, "magnetic_order": "none"}, "notes_on_the_results": {"notes": ["Every transition is moved up by 0.89 eV, which makes the least direct gap 2.27 eV, as in HSE06. The band gap in HSE06 is 2.22 eV, and without phonons nothing is absorbed between the two.", "The transition across r²SCAN+rVV10's least direct gap, at the zone-boundary point k = (0.5, 0, 0.5), is weak: its Kane energy 2|p|²/m is 0.56 eV, as a mean over polarisations. The first transition at that point whose mean Kane energy is 1 eV or more lies 2.87 eV higher. But absorption is strong just above that gap, so the transition across the least direct gap doesn't describe the edge.", "Some polarisation reaches 1 per μm at 2.27 eV, and each has done so by 3.68 eV. But they don't all reach it at once until 4.16 eV.", "Up to 9 eV, the mean ε₂, smoothed by 0.1 eV, has 6 peaks, of which the lowest in energy and the most prominent are 4.9 at 2.3 eV, 2.5 at 4.0 eV, 3.0 at 5.6 eV and 2.1 at 6.7 eV.", "The mean index doesn't rise from 656 nm to 486, where it is 2.07 and 1.21, so it has no Abbe number.", "The mean indices, the absorption, its onsets and the efficiency are from n and k averaged over the three principal polarisations, whose permittivities are the eigenvalues of the complex tensor. The electronic permittivity is the mean of those eigenvalues in the static limit, and so needn't be the mean index squared.", "Sunlight (AM1.5G) offers 10.3 mA/cm² above the band gap of 2.22 eV, of which a film 500 nm thick on a mirror, with no reflection at its front, absorbs 6.8 by direct transitions. With only the radiative loss of a perfect absorber with that gap, a film's efficiency would be 12.0%.", "Part of the solar current comes from photon energies at which a polarisation has a negative ε₁, and a flat face would reflect over 90% of its light. Leaving those k out would lower the efficiency from 12.0 to 9.8%.", "If this gap lies between the filled and the empty d levels of Ni, HSE06 may overstate it, since in pyrite it sets such levels over 1 eV farther apart than GW does (Zhang and Jiang, 2021, Front. Chem. 9, 747972). The onsets would then be too high, and the index too low.", "The remaining notes are on the crystal's structure and ground state.", "The crystal's relaxation moved far from the starting structure.", "Its volume ends 6% smaller than in the measured structure from which it began. The calculation leaves out thermal and zero-point expansion.", "In our tests on crystals of molecules, so narrow a gap in r²SCAN+rVV10 was typically 40 to 50% narrower than HSE06's."]}, "run_times": {"this_property": ["HSE06 single point with band energies (71 atoms, 18 k-points, bands at 6 k-points): 52 s on 32 vCPUs (Intel Xeon).", "r²SCAN+rVV10 single point with independent-particle optics (71 atoms, 36 k-points, 273 bands, k·p interpolation between the k-points): 71 s on 16 vCPUs (Intel Xeon).", "r²SCAN+rVV10 single point with independent-particle optics (71 atoms, 36 k-points, 1 k-point for the optics, 89 empty bands): 57 s on 16 vCPUs (Intel Xeon).", "Together these used 62 vCPU-minutes."]}}